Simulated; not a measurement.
{"formula": "CoSbS", "space_group": "Pbca", "property": "elastic stiffness", "method": {"name": "r²SCAN, from the stresses under strains of about 1% with the atoms relaxed, at 0 K", "program": "dft", "known_error": "In our tests of r²SCAN on semiconductors and insulators without moments, the bulk modulus was typically 6% from the measured one (167 crystals), and the shear modulus 4%, mostly too high (57)."}, "notes": ["The constants are the independent ones, in Voigt's notation, with x along a and y in the plane of a and b.", "The first three moduli are a polycrystal's, as Hill's means of Reuss's and Voigt's bounds, and they give the sound speeds and the Debye temperature. The hydrostatic bulk modulus is a single crystal's, in the limit of zero pressure. The minimum conductivity is Cahill's estimate of what vibrations alone would carry in the same solid fully disordered, at high temperature, and isn't the crystal's.", "An elastically stable crystal can still have unstable vibrations.", "The values leave out spin–orbit coupling."], "caution": "The crystal's structure or ground state is in some doubt; see the notes after the results.", "values": {"bulk_modulus_GPa": 122, "shear_modulus_GPa": 90.8, "young_modulus_GPa": 218, "poisson_ratio": 0.2, "elastically_stable": true, "elastic_constants_GPa": {"C11": 269, "C12": 52.8, "C13": 46.6, "C22": 274, "C23": 44.6, "C33": 270, "C44": 70.4, "C55": 85.2, "C66": 83.1}, "density_g_per_cm3": 7.01, "hydrostatic_bulk_modulus_GPa": 122, "bulk_modulus_bounds_GPa": [122, 122], "shear_modulus_bounds_GPa": [89.4, 92.3], "universal_anisotropy_index": 0.16, "bulk_over_shear_modulus": 1.35, "young_moduli_along_x_y_z_GPa": [253, 258, 257], "linear_compressibilities_along_x_y_z_per_TPa": [2.71, 2.68, 2.8], "longitudinal_sound_speed_km_per_s": 5.89, "transverse_sound_speed_km_per_s": 3.6, "mean_sound_speed_km_per_s": 3.97, "debye_temperature_K": 462, "minimum_lattice_thermal_conductivity_W_per_m_K": 1.1}, "measured": ["The measured hardness is 10.1 GPa, a Vickers hardness, under 0.15 N, by microindentation, on a synthetic sample (Cabri et al., The Canadian Mineralogist, 1970).", "The measured Debye temperature is 426 K, from the low-temperature heat capacity, on a single crystal (Du et al., arXiv:2009.05572, 2020).", "A hardness depends on the load, and on the sample's defects and grain size.", "Measured: Debye temperature 426 K (orthorhombic Pbca, single crystal, calorimetric, heat capacity).", "Measured: density 6.97 g/cm³ (pararammelsbergite type, 298 K, ordered, X-ray density).", "Measured: density 6.9 g/cm³ (parastibite, orthorhombic).", "Measured on CoSbS (phase not stated): longitudinal speed of sound 5878 m/s, or 5.878 km/s (ultrasonic).", "Measured on CoSbS (phase not stated): longitudinal speed of sound 5878 m/s (ultrasonic).", "Measured on CoSbS (phase not stated): transverse speed of sound 3542 m/s (ultrasonic).", "Measured on CoSbS (phase not stated): transverse speed of sound 3.542 km/s (ultrasonic)."], "structure": {"cell": {"a": 5.822, "b": 5.947, "c": 11.643}, "sites": [["Co", "8c", 0.0138, 0.166, 0.1155], ["Sb", "8c", 0.1195, 0.0499, 0.3201], ["S", "8c", 0.1319, 0.6883, 0.5652]], "relaxed_in": "r²SCAN", "starting_structure": "a measured one from the Crystallography Open Database"}, "ground_state": {"method": "r²SCAN", "program": "dft", "energy_above_hull_meV_per_atom": 0, "magnetic_order": "none"}, "notes_on_the_results": {"notes": ["The remaining notes are on the crystal's structure and ground state.", "Without spin–orbit coupling, a narrow gap in r²SCAN of a compound of Sb, Te, Hg or Tl can be too wide as well as too narrow."]}, "run_times": {"this_property": ["r²SCAN relaxation in a fixed cell for the elastic constants, 5 runs (24 atoms, 144 k-points, 4 steps): 40 to 70 s each on 16 vCPUs (AMD EPYC), summing to 4.5 min.", "r²SCAN relaxation in a fixed cell for the elastic constants (24 atoms, 144 k-points, 4 steps): 4.9 min on 4 vCPUs (Intel Xeon Platinum 8259CL).", "Together these used 92 vCPU-minutes."]}}